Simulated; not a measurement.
{"series": "Capture at the (0/-1) level of defects on a site of Cd in zinc-blende CdTe", "what_changes": "the atom that is put in", "about": "These values are gathered from the members' own records, and the series may have further members that aren't given here. A pair of members is compared in the methods that have both. The methods disagree on it if two put it in opposite orders, each by more than any stated margin, and it's otherwise too close to tell if one is within that margin. Signs are counted likewise. A percentage is null where the mean size is within the margin. Agreement between methods doesn't show that they're right.", "quantities": [{"quantity": "the level above the valence band, in eV", "methods_and_checks": ["DFT, in supercells of 120 to 224 sites, with the screened hybrid HSE06, r²SCAN with 1/ε∞ of exact exchange (DD-r²SCAN), the middle-range hybrid HISS and plain r²SCAN. Each has its own band edges and its own curves, along the line between the two charges' minima. A small v is a vacancy. HSE06's levels passed their lab check, missing 55 measured ones, mostly in Si, Ge and GaN, by 0.13 eV on average (10% of the gap), while HISS's and r²SCAN's failed it. HSE06's differences within a host missed by 0.14 eV, nearly their own mean size, its only three in oxides were about 0.4 eV too shallow, and no gate oxide or silicon nitride was checked."], "members": [{"member": "v_Cd", "note": "-1 is never the stable charge. Its own record has further notes.", "HSE06": 0.65, "DD-r²SCAN": 0.6, "HISS": 0.77}, {"member": "Cr_Cd", "note": "Its own record has further notes.", "HSE06": 1.35, "DD-r²SCAN": 1.45, "r²SCAN": 1.07}, {"member": "Ni_Cd", "HSE06": 1.11, "DD-r²SCAN": 1.4, "HISS": 1.17, "r²SCAN": 0.99}, {"member": "Cu_Cd", "HSE06": 0.22, "HISS": 0.22}, {"member": "Ru_Cd", "HSE06": 1.13, "DD-r²SCAN": 1.28, "HISS": 1.32, "r²SCAN": 0.91}, {"member": "Rh_Cd", "HSE06": 1.23, "HISS": 1.29, "r²SCAN": 1.08}, {"member": "Pd_Cd", "HSE06": 0.75, "HISS": 0.75, "r²SCAN": 0.66}, {"member": "Ag_Cd", "HSE06": 0.16, "HISS": 0.17}, {"member": "Os_Cd", "note": "Its own record has further notes.", "HSE06": 1.35, "DD-r²SCAN": 1.42, "HISS": 1.45, "r²SCAN": 1.13}, {"member": "Ir_Cd", "note": "It's outside the gap in r²SCAN.", "HSE06": 1.46, "DD-r²SCAN": 1.61, "HISS": 1.66, "r²SCAN": 1.23}, {"member": "Pt_Cd", "note": "Its own record has further notes.", "HSE06": 1.0, "DD-r²SCAN": 1.17, "HISS": 1.12, "r²SCAN": 0.85}, {"member": "Au_Cd", "HSE06": 0.34, "DD-r²SCAN": 0.47}]}, {"quantity": "the mean of the two charges' relaxation energies, in eV", "methods_and_checks": ["DFT, in supercells of 120 to 224 sites, with the screened hybrid HSE06, r²SCAN with 1/ε∞ of exact exchange (DD-r²SCAN), the middle-range hybrid HISS and plain r²SCAN. Each has its own band edges and its own curves, along the line between the two charges' minima. A small v is a vacancy. These missed their lab check: 20 in HSE06, mostly in GaN, were too large by 0.17 eV on average (53% of their mean), as an offset and not a factor, though changes within a host were good to 28%."], "members": [{"member": "v_Cd", "note": "-1 is never the stable charge. Its own record has further notes. HSE06's, DD-r²SCAN's and r²SCAN's rest on an extended curve. In HISS the relaxation energy of v_Cd(0) is from a calculated point that the curves leave out, where the carrier has partly spread.", "HISS": 1.28}, {"member": "Cr_Cd", "note": "Its own record has further notes.", "HSE06": 0.17, "DD-r²SCAN": 0.17, "HISS": 0.17}, {"member": "Ni_Cd", "HSE06": 0.17, "DD-r²SCAN": 0.17, "HISS": 0.17}, {"member": "Cu_Cd", "note": "HSE06's and HISS's rest on an extended curve.", "r²SCAN": 0.08}, {"member": "Ru_Cd", "DD-r²SCAN": 0.14, "HISS": 0.14}, {"member": "Rh_Cd", "HSE06": 0.21, "DD-r²SCAN": 0.22, "HISS": 0.22, "r²SCAN": 0.19}, {"member": "Pd_Cd", "HSE06": 0.19, "DD-r²SCAN": 0.2, "HISS": 0.22, "r²SCAN": 0.16}, {"member": "Ag_Cd", "note": "DD-r²SCAN's and HISS's rest on an extended curve.", "HSE06": 0.07, "DD-r²SCAN": 0.08, "HISS": 0.09, "r²SCAN": 0.06}, {"member": "Os_Cd", "note": "Its own record has further notes.", "HSE06": 0.21, "DD-r²SCAN": 0.21, "r²SCAN": 0.18}, {"member": "Ir_Cd", "DD-r²SCAN": 0.28}, {"member": "Pt_Cd", "note": "Its own record has further notes.", "HSE06": 0.22, "DD-r²SCAN": 0.22, "r²SCAN": 0.19}, {"member": "Au_Cd", "DD-r²SCAN": 0.14, "HISS": 0.16}]}, {"quantity": "the classical barrier to capturing an electron, in eV, where the level is in the gap and the curves give one under 2.5", "methods_and_checks": ["DFT, in supercells of 120 to 224 sites, with the screened hybrid HSE06, r²SCAN with 1/ε∞ of exact exchange (DD-r²SCAN), the middle-range hybrid HISS and plain r²SCAN. Each has its own band edges and its own curves, along the line between the two charges' minima. A small v is a vacancy. These missed their lab check: half of 16 in HSE06 were 0.12 to 2.3 eV where the measured activation energy is under 0.09, so a high one doesn't show that the real capture is slow."], "members": [{"member": "v_Cd", "note": "-1 is never the stable charge. Its own record has further notes.", "DD-r²SCAN": 0.05, "r²SCAN": 0.09}, {"member": "Cr_Cd", "note": "Its own record has further notes.", "HSE06": 0.0, "DD-r²SCAN": 0.04, "HISS": 0.02, "r²SCAN": 0.0}, {"member": "Ni_Cd", "DD-r²SCAN": 0.08, "r²SCAN": 0.0}, {"member": "Cu_Cd"}, {"member": "Ru_Cd", "DD-r²SCAN": 0.25, "r²SCAN": 0.04}, {"member": "Rh_Cd", "note": "HSE06's, DD-r²SCAN's and HISS's rest on an extended curve.", "HSE06": 0.01, "DD-r²SCAN": 0.05, "r²SCAN": 0.01}, {"member": "Pd_Cd", "note": "HSE06's, DD-r²SCAN's, HISS's and r²SCAN's rest on an extended curve.", "r²SCAN": 0.19}, {"member": "Ag_Cd", "note": "HSE06's rests on an extended curve."}, {"member": "Os_Cd", "note": "Its own record has further notes.", "HSE06": 0.0, "DD-r²SCAN": 0.03, "HISS": 0.03, "r²SCAN": 0.03}, {"member": "Ir_Cd", "HSE06": 0.04, "DD-r²SCAN": 0.0, "HISS": 0.0}, {"member": "Pt_Cd", "note": "Its own record has further notes. HSE06's, DD-r²SCAN's, HISS's and r²SCAN's rest on an extended curve.", "r²SCAN": 0.03}, {"member": "Au_Cd"}]}, {"quantity": "the classical barrier to capturing a hole, in eV, where the level is in the gap and the curves give one under 2.5", "methods_and_checks": ["DFT, in supercells of 120 to 224 sites, with the screened hybrid HSE06, r²SCAN with 1/ε∞ of exact exchange (DD-r²SCAN), the middle-range hybrid HISS and plain r²SCAN. Each has its own band edges and its own curves, along the line between the two charges' minima. A small v is a vacancy. These missed their lab check: half of 16 in HSE06 were 0.12 to 2.3 eV where the measured activation energy is under 0.09, so a high one doesn't show that the real capture is slow."], "members": [{"member": "v_Cd", "note": "-1 is never the stable charge. Its own record has further notes. HSE06's, DD-r²SCAN's, HISS's and r²SCAN's rest on an extended curve."}, {"member": "Cr_Cd", "note": "Its own record has further notes. HSE06's and r²SCAN's rest on an extended curve."}, {"member": "Ni_Cd", "note": "HSE06's, DD-r²SCAN's, HISS's and r²SCAN's rest on an extended curve."}, {"member": "Cu_Cd", "note": "HSE06's, DD-r²SCAN's, HISS's and r²SCAN's rest on an extended curve.", "HSE06": 0.05, "HISS": 0.03, "r²SCAN": 0.09}, {"member": "Ru_Cd"}, {"member": "Rh_Cd"}, {"member": "Pd_Cd", "note": "HSE06's, DD-r²SCAN's, HISS's and r²SCAN's rest on an extended curve."}, {"member": "Ag_Cd", "note": "HSE06's, DD-r²SCAN's, HISS's and r²SCAN's rest on an extended curve.", "HSE06": 0.04, "HISS": 0.03, "r²SCAN": 0.03}, {"member": "Os_Cd", "note": "Its own record has further notes. HSE06's, DD-r²SCAN's, HISS's and r²SCAN's rest on an extended curve."}, {"member": "Ir_Cd", "note": "HSE06's, DD-r²SCAN's and HISS's rest on an extended curve."}, {"member": "Pt_Cd", "note": "Its own record has further notes. HSE06's is 0.7 to 1.1, by where the extension begins. DD-r²SCAN's, HISS's and r²SCAN's rest on an extended curve. In HSE06 the range of the hole's barrier includes an extension from a point at which two orbitals seem to mix, which tends to be too high."}, {"member": "Au_Cd", "note": "HSE06's, DD-r²SCAN's, HISS's and r²SCAN's rest on an extended curve."}]}]}